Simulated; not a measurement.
{"formula": "Li2U3V2O15", "space_group": "I4_1/amd", "property": "refractive index and optical absorption", "method": {"name": "r²SCAN with spin–orbit coupling, by independent particles, with the shift that would give HSE06's gap without the coupling, and without excitons, local fields or phonons", "program": "dft", "known_error": "In our tests it missed 15 measured gaps of compounds of Tl, Pb or Bi by 0.4 eV on average, mostly too low, and eight refractive indices were 4% too high."}, "notes": ["Each transition is smeared by 0.1 eV, which limits how well an onset is placed.", "The onsets share the error of HSE06's gap.", "The remaining notes are on the crystal's structure and ground state.", "Where empty 5f levels set the gap, that in r²SCAN can be far narrower than a hybrid functional's, and we haven't tested it against measurement.", "With spin–orbit coupling a gap in r²SCAN is usually too narrow, so it needn't be nearer the real one than the gap without."], "caution": "Some of these results are doubtful; see the notes after them.", "structure": {"origin_choice": 2, "cell": {"a": 7.36, "c": 24.672}, "sites": [["Li", "8e", 0, 0.25, 0.0307], ["U", "4a", 0, 0.75, 0.125], ["U", "8e", 0, 0.25, 0.2895], ["V", "8e", 0, 0.25, 0.1568], ["O", "4b", 0, 0.25, 0.375], ["O", "8e", 0, 0.25, 0.8017], ["O", "16h", 0, 0.0049, 0.2875], ["O", "16h", 0, 0.059, 0.1178], ["O", "16h", 0, 0.0737, 0.548]], "relaxed_in": "r²SCAN", "starting_structure": "a calculated one from the Materials Project"}, "values": {"refractive_index_at_long_wavelengths": 1.94, "electronic_permittivity": 3.77, "refractive_index_at_589_nm": 2.0, "refractive_index_at_589_nm_by_polarisation": {"across c": 1.96, "along c": 2.06}, "birefringence_at_long_wavelengths": 0.082, "birefringence_at_589_nm": 0.093, "abbe_number": 24, "onset_of_direct_absorption_at_1_per_μm_eV": 3.97, "onset_above_band_gap_eV": 0.1, "onset_of_direct_absorption_at_10_per_μm_eV": 4.53, "direct_absorption_at_589_nm_per_μm": 0, "efficiency_of_an_ideal_solar_cell_0.5_μm_thick_by_direct_absorption_percent": 0.0}, "ground_state": {"method": "r²SCAN", "program": "dft", "energy_above_hull_meV_per_atom": 0, "magnetic_order": "none"}, "notes_on_the_results": {"notes": ["Every transition is moved up by 1.60 eV, which without the coupling would make the least direct gap 4.32 eV, as in HSE06. The coupling narrows r²SCAN's least direct gap by 0.37 eV, to 2.35 eV, which the shift makes 3.95 eV. It narrows r²SCAN's band gap by 0.40 eV, and the same change turns the 4.27 eV in HSE06 into 3.87 eV.", "The polarisations' onsets lie close together: their spread, from where one reaches 1 per μm to where all do, is 0.01 eV.", "Up to 11 eV, the mean ε₂, smoothed by 0.1 eV, has peaks of 3.0 at 5.6 eV, 3.4 at 7.2 eV, 4.0 at 8.6 eV and 3.4 at 9.7 eV.", "Without the coupling, by the same functional and shift, absorption would reach 1 per μm at 4.34 eV, which is 0.07 eV above its band gap of 4.27 eV; the index at 589 nm would be 2.00; the Abbe number would be 24.1; a film's efficiency would be 0.0%.", "With an empty 5f shell, the real absorption can begin far under HSE06's gap. UO₃'s begins about 1 eV under it (Wei et al., Chem. Sci. 16, 6744, 2025), and uranyl salts absorb from 2.5 eV (Skrodzki et al., Sci. Rep. 8, 11629, 2018), though our HSE06 gives UO₂F₂ a gap of 5.0 eV. r²SCAN misplaces the f levels of uranium, so the transitions from or to them are unreliable.", "A uranyl group also absorbs light from about 2.5 eV (Skrodzki et al., 2018, Sci. Rep. 8, 11629), by an excitation within the group, which a band gap leaves out.", "The remaining notes are on the crystal's structure and ground state.", "The ground state's band edges weren't searched for again with spin–orbit coupling, so its gap with that may be too wide."]}, "run_times": {"this_property": ["r²SCAN single point (44 atoms, 3×3×3 k-mesh): 2.0 min on 4 vCPUs (Intel Xeon Platinum 8259CL).", "HSE06 single point with band energies (44 atoms, 3×3×3 k-mesh, bands at 5 k-points): 5.8 min on 32 vCPUs (AMD EPYC).", "r²SCAN+SOC single point with band energies (44 atoms, 3×3×3 k-mesh, with a search for the band edges over many further k-points): 37 s on 16 vCPUs (AMD EPYC).", "r²SCAN+SOC single point with independent-particle optics (44 atoms, 32 k-points, 864-point k-mesh for the optics, 462 empty bands): 85 min on 32 vCPUs (AMD EPYC).", "r²SCAN single point with independent-particle optics (44 atoms, 32 k-points, 864-point k-mesh for the optics, 395 bands): 3.0 min on 16 vCPUs (AMD EPYC).", "r²SCAN single point with independent-particle optics (44 atoms, 32 k-points, 395 bands, k·p interpolation between the k-points): 4.1 min on 4 vCPUs (AMD EPYC).", "Together these used 50 vCPU-hours."]}}